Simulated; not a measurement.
{"formula": "Sr2RhF8", "space_group": "C2/m", "property": "phonon spectrum", "method": {"name": "harmonic phonons by finite displacements in r²SCAN", "program": "The DFT code for the forces and phonopy 4.13 for the interpolation, with our own scripts for the force constants and sums", "known_error": "Our tests against measurement had no spectrum whose electrons changed their state."}, "notes": ["Wavevectors q are in the reciprocal axes of the conventional cell.", "The remaining notes are on the crystal's structure and ground state.", "r²SCAN can choose the wrong magnetic order, or give one to a crystal that really has none."], "caution": "Some of these results are doubtful; see the notes after them.", "structure": {"cell": {"a": 10.079, "b": 7.609, "c": 4.692, "beta": 110.11}, "sites": [["Sr", "4i", 0.3386, 0, 0.6388], ["Rh", "2a", 0, 0, 0], ["F", "4i", 0.1143, 0, 0.758], ["F", "4i", 0.4088, 0, 0.1903], ["F", "8j", 0.1264, 0.1749, 0.2542]], "relaxed_in": "r²SCAN", "starting_structure": "a calculated one from the Alexandria database"}, "values": {"has_imaginary_modes": null, "highest_frequency_cm-1": null, "mean_frequency_cm-1": null, "zero_point_energy_meV_per_atom": null, "vibrational_entropy_J_per_K_mol_atoms": null, "isochoric_heat_capacity_J_per_K_mol_atoms": null}, "ground_state": {"method": "r²SCAN", "program": "dft", "energy_above_hull_meV_per_atom": 19, "magnetic_order": "antiferromagnetic"}, "notes_on_the_results": {"notes": ["The spectrum isn't settled, since shifts of the atoms by about 0.003 Å changed the energy or the moments by more than harmonic forces allow.", "So the following numbers, which the forces give all the same, don't count as values. They may be far off, and show neither that the crystal is stable nor that it would distort. They were found by frozen waves at 6 distinct wavevectors, interpolated by phonopy from a superlattice that is at least 9 Å across. The lowest mode is 1878i cm⁻¹ at the zone-boundary point q = (1, 0, 0).", "At Γ the optical modes are at 1776i, 89, 94, 112, 123, 127, 143, 157, 161, 176, 178, 195, 225, 230, 243, 252, 263, 272, 278, 279, 291, 292, 321, 337, 360, 530, 534, 534, 622 and 633 cm⁻¹. That is without the field of a longitudinal wave, with which the highest is 684 cm⁻¹. The whole spectrum's top is 730 cm⁻¹.", "On the zone's boundary, where a wave doubles the cell, the lowest mode at each point is 1878i cm⁻¹ at q = (1, 0, 0), 1788i cm⁻¹ at q = (1/2, 1/2, 0), 1228i cm⁻¹ at q = (0, 0, 1/2), 1139i cm⁻¹ at q = (1, 0, 1/2) and 1124i cm⁻¹ at q = (1/2, 1/2, 1/2).", "With every imaginary mode, which is 15.7% of all, taken as a real one of the same size, the sums over the zone give a mean frequency of 316 cm⁻¹, a zero-point energy of 58.9 meV per atom, and at 298 K an entropy of 23.9 and a heat capacity of 20.3 J/(K·mol of atoms). The lowest gap in the spectrum runs from 473 to 521 cm⁻¹.", "The remaining notes are on the crystal's structure and ground state.", "Without a U, the gap in r²SCAN of a compound with moments on an open d shell can be several times too narrow.", "The ground state leaves out spin–orbit coupling, which is strong on Rh, and can change or remove the moments, and with them the order and any gap."]}, "run_times": {"this_property": ["r²SCAN single point, 92 runs (spin-polarised): from 23 s (22 atoms, 144 k-points) to 9.6 min (44 atoms, 72 k-points) on 16 vCPUs, summing to 5.5 h.", "PBEsol+U single point, 4 runs (22 atoms, spin-polarised): from 10 s (18 k-points, light settings) to 16 s (30 k-points) on 4 vCPUs (AMD EPYC), summing to 51 s.", "PBEsol+U single point (22 atoms, 128 k-points, spin-polarised): 13 s on 16 vCPUs (AMD EPYC).", "PBEsol+U search for the lowest filling of the orbitals, 2 runs (22 atoms, 9 k-points, spin-polarised, light settings): 6 to 45 s each on 4 vCPUs (AMD EPYC).", "PBEsol+U relaxation (22 atoms, 30 k-points, spin-polarised, 5 steps): 14 s on 16 vCPUs (AMD EPYC).", "PBEsol+U single point with band energies, 2 runs (22 atoms, 128 k-points, spin-polarised): 21 s (bands at 27 k-points) and 38 s (bands at 66 k-points) on 16 vCPUs (AMD EPYC).", "PBEsol+U DFPT permittivity and Born charges with their ground state (22 atoms, 64 k-points, further k-points of its own for the field's response, spin-polarised): 3.7 min on 16 vCPUs (AMD EPYC).", "phonopy, phonon spectrum and thermal properties from given force constants (11 atoms): 10 s on 4 vCPUs (Intel Xeon).", "Together these used 89 vCPU-hours."]}}